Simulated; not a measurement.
{"formula": "LaPd2Bi", "space_group": "P6_3/mmc", "property": "electric field gradients and quadrupole couplings", "method": {"name": "r²SCAN", "program": "our DFT code", "known_error": "In our tests on 74 crystals, 83 quadrupole couplings of various elements lay typically 10% from the measured ones, and within 25% four times in five, though small ones can be far off."}, "notes": ["The gradients are for atoms at rest. Vzz is the tensor's principal value of largest size. A coupling is the size of eQVzz/h, for the isotope's tabulated quadrupole moment Q (Stone, IAEA, INDC(NDS)-0833, 2021, and for Bi arXiv:2503.19488). The gradients are calculated with harder PAW data than usual, which can change the gradients at elements other than Bi by about a tenth.", "Spin–orbit coupling is left out, which can move the gradients at and beside Bi. In our tests it moved some heavy elements' by next to nothing, and Bi's in Bi₂Se₃ by over half.", "The gradient at Pd is what is left of large parts that cancel. In our repeats of gradients over 0.3 × 10²¹ V/m² that passed our other checks, our DFT code's and VASP's sizes differed by over a quarter at 3 of 36 sites of Pd and 12 of 55 of Pt."], "caution": "Some of these results are doubtful; see the notes after them.", "values": {"sites": {"La": {"Vzz_1e21_V_per_m2": -1.95, "asymmetry": 0.0, "isotope": "139La", "quadrupole_coupling_size_MHz": 9.71, "highest_NQR_line_MHz": 2.08}, "Pd": {"Vzz_1e21_V_per_m2": 2.18, "asymmetry": 0.0, "isotope": "105Pd", "quadrupole_coupling_size_MHz": 34.9, "highest_NQR_line_MHz": 10.5}, "Bi": {"Vzz_1e21_V_per_m2": -33.1, "asymmetry": 0.0, "Vzz_axis": "along c", "isotope": "209Bi", "quadrupole_coupling_size_MHz": 337, "highest_NQR_line_MHz": 56.2}}}, "structure": {"cell": {"a": 4.738, "c": 9.456}, "sites": [["La", "2c", "1/3", "2/3", 0.25], ["Pd", "4f", "1/3", "2/3", 0.5905], ["Bi", "2a", 0, 0, 0]], "relaxed_in": "r²SCAN", "starting_structure": "a calculated one from the Alexandria database"}, "ground_state": {"method": "r²SCAN", "program": "our DFT code", "energy_above_hull_meV_per_atom": 85, "magnetic_order": "none"}, "notes_on_the_results": {"notes": ["By Löwdin's projections, Bi's p orbital along the axis of Vzz holds 1.28 electrons, and the two across it 1.14 each on average. These counts move charge from anions to cations, so they compare only between sites with like neighbours, and to about 0.03 electron. In our tests an imbalance of under 0.2 electron followed the gradient poorly.", "At La and Pd, a coarser mesh of k-points may change the gradient by up to a quarter, or by 0.04 × 10²¹ V/m² where it is small."]}, "run_times": {"this_property": ["Our DFT code, r²SCAN single point with electric field gradients (8 atoms, 2,601 k-points, 800 eV cutoff): 42 s on 16 vCPUs (AMD EPYC).", "Our DFT code, r²SCAN single point with electric field gradients (8 atoms, 1,372 k-points, 800 eV cutoff): 2.9 min on 4 vCPUs (Intel Xeon).", "Our DFT code, r²SCAN single point (8 atoms, 726 k-points): 35 s on 4 vCPUs (Intel Xeon).", "Together these used 25 vCPU-minutes."]}}